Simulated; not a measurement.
{"formula": "ScRuAl", "space_group": "I4mm", "property": "a calculation that gave no result", "of": {"calculation": "a search for hops corrected by DFT", "settings": {"ion": "Al", "by": "interstitial", "directions": 1}}, "method": {"name": "a search for hops corrected by DFT, for the crystal as relaxed in r²SCAN", "program": "UPET 0.3.1, and the DFT code"}, "caution": "The crystal's structure or ground state is in some doubt; see the notes after the results.", "structure": {"cell": {"a": 3.202, "c": 9.572}, "sites": [["Sc", "2a", 0, 0, 0], ["Ru", "2a", 0, 0, 0.3328], ["Al", "2a", 0, 0, 0.7034]], "relaxed_in": "r²SCAN", "starting_structure": "a calculated one from the Open Quantum Materials Database"}, "ground_state": {"method": "r²SCAN", "program": "dft", "energy_above_hull_meV_per_atom": 3, "magnetic_order": "none"}, "notes_on_the_results": {"notes": ["No barrier is given for interstitial Al, since one candidate hop's saddle wasn't reached or wasn't sought, and the learned potential's rough energy halfway along it, 0.15 eV in this supercell, leaves open that this hop gives a lower path, once 0.22 eV is allowed for that energy's error. The search ran in the learned potential PET-MAD, in a supercell of 48 atoms that repeats every 9.1 Å, with the crystal's lattice held. The interstitial is neutral, since the crystal is a metal. As the potential relaxes it in this supercell, without DFT, the interstitial can rest in several forms. Form A is a pair of Al atoms 2.22 Å apart that share one Al site. Form B, which is 0.10 eV higher, is at (0.33, 0.33, 0.93), with 1 Ru at 2.18 Å, 3 Sc at 2.38 to 2.64 Å and 2 Al at 2.66 Å (1 atom of Ru has moved 1.0 Å). Form C, which is 0.12 eV higher, is at (0.00, 0.37, 0.58), with 2 Al at 2.29 to 2.48 Å, 2 Sc at 2.43 Å and 4 Ru at 2.55 to 2.84 Å. Form D, which is 0.31 eV higher, is at (0.00, 0.27, 0.23), with 2 Ru at 2.22 to 2.52 Å and 2 Al at 2.34 to 2.38 Å. In r²SCAN, form A is the lowest, and form C is 0.09 eV higher, form D is 0.32 eV higher and form B is 0.45 eV higher. Energies are counted from the interstitial's lowest form, and the potential's values, in the same supercell, are in brackets. Those values, all of the potential's other figures below and the lengths of the hops come from structures that the potential relaxed and DFT didn't. The interstitial's hops calculated in r²SCAN are one from form C to form C, of 0.83 Å along a, with its saddle at 0.13 eV (0.15); one from form C to form B, of 2.08 Å, at 0.31 eV (0.34); one from form C to form C, of 2.85 Å along ⟨110⟩, at 0.31 eV (0.34). The potential's own energies, on structures that it relaxed and DFT didn't, give 0.34 eV in this supercell. Taken as they stand, DFT's give a path in the ab plane at 0.31 eV. That figure is at best an upper limit, and doesn't count as a value. The potential's own figures are also in doubt, since the interstitial's forms shift against each other by 0.26 eV between supercells of 48 and 192 atoms. Within one search, any second potential only recalculates the energies, with no atom moved, and its figures aren't given here.", "The remaining notes are on the crystal's structure and ground state.", "The ground state's bands, in r²SCAN, touch or overlap only slightly, and that functional can close a real gap."]}, "run_times": {"this_calculation": ["The learned potential PET-MAD, relaxations and nudged elastic bands for an interstitial's hops, then single points of the smaller cell in PET-OMat (49 atoms, at least 19 paths, minima and saddles relaxed again with 193 atoms): 33 min on 16 vCPUs (Intel Xeon).", "The learned potential PET-MAD, finite-difference Hessian to precondition DFT's steps, 7 runs (49 atoms): 31 to 46 s each on 4 vCPUs (AMD EPYC), summing to 4.8 min.", "r²SCAN single point, 19 runs (49 atoms, 5×5×5 k-mesh): 53 s to 5.0 min each on 16 vCPUs, summing to 53 min.", "Together these used 23 vCPU-hours."]}}